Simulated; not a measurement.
{"formula": "TiVMoO6", "space_group": "P4_2nm", "property": "piezoelectric response", "method": {"name": "r²SCAN+U (U = 1.4 eV on Ti, 1 eV on V and 2.7 eV on Mo), from the Berry phases and stresses of strained cells, the Born charges and the vibrations at Γ, at 0 K", "program": "dft", "known_error": "In our tests of r²SCAN on three crystals like wurtzite, d₃₃ was 2 to 20% from the measured one, and a soft crystal's coefficients, or those whose electrons' and atoms' parts largely cancel, can be much further off; none of those tests was on a magnet."}, "notes": ["The remaining notes are on the crystal's structure and ground state.", "The gap in r²SCAN+U may be too narrow, but a U on Mo or W can also open a gap in a crystal that is really a metal.", "r²SCAN+U can choose the wrong magnetic order, or give one to a crystal that really has none."], "structure": {"cell": {"a": 4.593, "c": 9.11}, "sites": [["Ti", "2a", 0, 0, 0], ["V", "2a", 0, 0, 0.3391], ["Mo", "2a", 0, 0, 0.6692], ["O", "4c", 0.1965, 0.1965, 0.8437], ["O", "4c", 0.2014, 0.2014, 0.5073], ["O", "4c", 0.2053, 0.2053, 0.1731]], "relaxed_in": "r²SCAN+U (U = 1.4 eV on Ti, 1 eV on V and 2.7 eV on Mo)", "starting_structure": "a calculated one from the Alexandria database"}, "values": {"largest_longitudinal_e_C_per_m2": null, "largest_longitudinal_d_pC_per_N": null, "largest_shear_d_pC_per_N": null, "size_of_hydrostatic_d_pC_per_N": null, "largest_longitudinal_g_mV_m_per_N": null, "largest_thickness_coupling_k2_percent": null, "largest_shear_thickness_coupling_k2_percent": null, "largest_clamped_film_e31f_C_per_m2": null, "largest_harvesting_figure_GPa": null, "e_C_per_m2": null, "d_pC_per_N": null}, "ground_state": {"method": "r²SCAN+U", "program": "dft", "energy_above_hull_meV_per_atom": 29, "magnetic_order": "antiferromagnetic"}, "notes_on_the_results": {"notes": ["No reliable coefficients were found. A vibration at Γ is imaginary, at 247i cm⁻¹, so in r²SCAN+U the crystal would distort, unless zero-point motion or heat holds it. The response to a strain is given only at a minimum. That vibration's kinetic energy is 70% O, 18% Mo and 12% Ti. Moving the atoms along the vibration at 247i cm⁻¹ would lower the space group to Cm or Pc, or further, depending on how its components are combined."]}, "run_times": {"this_property": ["r²SCAN+U finite-difference Γ-point phonons with their ground state (18 atoms, 192 k-points, spin-polarised): 12 min on 16 vCPUs (AMD EPYC).", "r²SCAN+U single point with Berry-phase polarisation, 22 runs (18 atoms, 256 k-points, spin-polarised): 14 to 93 s each on 16 vCPUs, summing to 16 min.", "HSE06 single point (18 atoms, 75 k-points, spin-polarised): 4.0 min on 16 vCPUs (AMD EPYC).", "HSE06 DFPT permittivity and Born charges with their ground state (18 atoms, 75 k-points, further k-points of its own for the field's response, spin-polarised): 4.4 min on 32 vCPUs (AMD EPYC).", "Together these used 11 vCPU-hours."]}}